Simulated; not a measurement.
{"series": "Al(CH3O)* → Al* + CH3O*, on the clean faces of conductors", "what_changes": "the face", "about": "These values are gathered from the members' own records, and the series may have further members that aren't given here. A pair of members is compared in the methods that have both. The methods disagree on it if two put it in opposite orders, each by more than any stated margin, and it's otherwise too close to tell if one is within that margin. Signs are counted likewise. A percentage is null where the mean size is within the margin. Agreement between methods doesn't show that they're right.", "quantities": [{"quantity": "the reaction's energy, in eV", "methods_and_checks": ["Plane-wave PAW DFT. rev-vdW-DF2 made the structures and vibrations, from starts that learned potentials proposed, and r²SCAN+rVV10, optB88-vdW and RPBE are single points on those structures. optB88-vdW is close kin to rev-vdW-DF2, so their agreement shows little, and RPBE has no dispersion, so it binds large fragments too weakly. A star marks what is adsorbed. Each fragment is alone in its cell on a clean face, where a film that grows is crowded and rough. Energies are electronic, with no zero-point energy unless they say so. Against 9 binding energies of H, O and small molecules on Ru, Rh and Ir, derived from measurements, the mean absolute error was 0.33 eV (29% of the mean size) in rev-vdW-DF2, 0.49 (43%) in r²SCAN+rVV10, 0.33 (29%) in optB88-vdW and 0.29 (25%) in RPBE. In rev-vdW-DF2, all of them were too strong. RPBE's error is mostly that of NH₃ and two alkanes, which it binds too weakly or not at all. In rev-vdW-DF2, 7 differences between them of over 0.2 eV (0.61 on average) were 25% off, and 100% had the right sign. So rev-vdW-DF2 missed our pass mark (0.2 eV and 25%, with differences under 50% off and 85% right in sign). Trends between faces are barely tested. No measured case had a halogen, a precursor or a large ligand, or was on Mo or a compound. In all 26 whole reactions that were checked against tabulated enthalpies (of metal halides, carbonyls and RuO₄), all four methods put the way from the gaseous precursor to the film too far uphill, by a mean 1.6 to 1.9 eV a molecule (47% to 57% of the mean size). Their spread doesn't show this error, and how it's shared among the steps is unknown."], "members": [{"member": "Al₃Ta(110)", "rev-vdW-DF2": -0.31, "r²SCAN+rVV10": -0.3, "optB88-vdW": -0.31, "RPBE": -0.36}, {"member": "D0₂₃-ZrAl₃(110)", "rev-vdW-DF2": -0.48, "r²SCAN+rVV10": -0.5, "optB88-vdW": -0.46, "RPBE": -0.49}], "agreement": {"margin": 0.05, "all methods but RPBE": {"on_each_member's_sign": {"agree": 2, "disagree": 0}, "on_each_pair's_order": {"agree": 1, "disagree": 0}}, "all methods": {"on_each_member's_sign": {"agree": 2, "disagree": 0}, "on_each_pair's_order": {"agree": 1, "disagree": 0}}, "r²SCAN+rVV10 against rev-vdW-DF2": {"on_each_member's_sign": {"agree": 2, "disagree": 0}, "on_each_pair's_order": {"agree": 1, "disagree": 0}, "mean_difference": -0.005, "mean_absolute_difference_as_percent_of_the_mean_size": 3.8, "mean_absolute_difference_in_changes_between_members_as_percent_of_their_mean_size": 17.6}, "optB88-vdW against rev-vdW-DF2": {"on_each_member's_sign": {"agree": 2, "disagree": 0}, "on_each_pair's_order": {"agree": 1, "disagree": 0}, "mean_difference": 0.01, "mean_absolute_difference_as_percent_of_the_mean_size": 2.5, "mean_absolute_difference_in_changes_between_members_as_percent_of_their_mean_size": 11.8}, "RPBE against rev-vdW-DF2": {"on_each_member's_sign": {"agree": 2, "disagree": 0}, "on_each_pair's_order": {"agree": 1, "disagree": 0}, "mean_difference": -0.03, "mean_absolute_difference_as_percent_of_the_mean_size": 7.6, "mean_absolute_difference_in_changes_between_members_as_percent_of_their_mean_size": 23.5}}}, {"quantity": "the barrier, as the rise from the reactants to the highest of them, the top and the products, in eV", "methods_and_checks": ["Plane-wave PAW DFT. rev-vdW-DF2 made the structures and vibrations, from starts that learned potentials proposed, and r²SCAN+rVV10, optB88-vdW and RPBE are single points on those structures. optB88-vdW is close kin to rev-vdW-DF2, so their agreement shows little, and RPBE has no dispersion, so it binds large fragments too weakly. A star marks what is adsorbed. Each fragment is alone in its cell on a clean face, where a film that grows is crowded and rough. Energies are electronic, with no zero-point energy unless they say so. Against 15 barriers of small molecules on Ru, Rh, Ir and NiAl, derived from measurements (three are those of functionals that match molecular beams, one of them RPBE), the mean absolute error was 0.41 eV (46% of the mean size) in rev-vdW-DF2, 0.50 (55%) in r²SCAN+rVV10, 0.35 (39%) in optB88-vdW and 0.16 (18%) in RPBE. On average rev-vdW-DF2 put the 7 from the gas 0.56 eV (77%) too low, the 5 splittings on the surface 0.29 eV (31%) too low and the 3 recombinations 0.28 eV (22%) too high. In rev-vdW-DF2, 29 differences between them of over 0.2 eV (0.87 on average) were 58% off, and 86% had the right sign. So rev-vdW-DF2 missed our pass mark (0.2 eV and 25%, with differences under 50% off and 85% right in sign). RPBE met it. Trends between faces are barely tested. No measured case had a halogen, a precursor or a large ligand, or was on Mo or a silicide. In all 26 whole reactions that were checked against tabulated enthalpies (of metal halides, carbonyls and RuO₄), all four methods put the way from the gaseous precursor to the film too far uphill, by a mean 1.6 to 1.9 eV a molecule (47% to 57% of the mean size). Their spread doesn't show this error, and how it's shared among the steps is unknown."], "members": [{"member": "Al₃Ta(110)", "rev-vdW-DF2": 0.27, "r²SCAN+rVV10": 0.4, "RPBE": 0.17}, {"member": "D0₂₃-ZrAl₃(110)", "note": "On the lowest proposed path DFT found no saddle, and its start relaxed straight to the products. ", "r²SCAN+rVV10": 0.41, "RPBE": 0.37}]}]}